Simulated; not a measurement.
{"material": "amorphous SiO₂/largely crystalline HfO₂ with an oxide layer of 75% Ta and 25% V", "family": "dipole layers between amorphous silica and largely crystalline hafnia", "design": {"dopant": "Ta", "codopant": "V", "share": 25}, "added_cations_1e14_per_cm2": {"Ta": 5.44, "V": 1.81}, "method": "Learned potentials made this structure. NEP89 quenched the two films, and PET-MAD relaxed them, and then, with every mass set to 25 u, melted the middle of the stack at 5000 K, held it at 3200 K for 4.5 ps, cooled it to 1400 K in 9 ps and then to 100 K, and relaxed it. r²SCAN at 500 eV (PAW, Γ point, dipole correction) then relaxed it for up to 12 steps, towards 0.12 eV/Å. Atoms tagged 0 stayed where the potentials put them, and those tagged 2 moved as one body. The undoped stacks' and crystalline oxides' values were calculated beforehand in the DFT code, with the same PAW files. A threshold shift is the vacuum step of a blank, which is the same stack with a layer of HfO₂, less this stack's.", "check_against_measurements": "This method missed its check: for six elements, differences between mean shifts were 0.32 V off, where 0.25 was allowed and predicting no change gives 0.44. That supports a large change's direction, and not its size. The other quantities are unchecked. No measured shift was compared for V.", "limits": "There is no silicon channel, gate metal or fixed charge, and the layer was put at the interface by hand. The potentials have no explicit long-range electrostatics. PET-MAD's energies favour large dipoles more than r²SCAN's do, so it probably exaggerates differences between layers. The slab's free faces can set its gap. The melt's height is fixed by an assumed volume for each oxide, which the added thickness mostly repeats.", "note": "This is one small glass. Its step scatters from glass to glass by 0.6 to 1.2 V, depending on the layer, so only the mean of many is a prediction. A state's shares are as the DFT code divides it among the atoms, and another division would give other shares.", "zero_of_the_shifts": "The blank only adds HfO₂ to HfO₂, which should shift nothing, yet its vacuum step lies 0.26 ± 0.05 V from that of the stack with no layer, for an unknown cause. So the zero of these shifts is unsure by about that much, and those from the blank were mostly more negative than the measured ones. This layer's mean shift is negative from the blank and positive from the stack with no layer, so the calculation doesn't show which way it moves a threshold.", "threshold_shift_of_all_cells_V": {"mean": -0.199, "standard_error": 0.051, "cells": 126, "mean_from_the_stack_with_no_layer": 0.058}, "r2SCAN": {"vacuum_step_hafnia_less_silica_eV": -0.959, "slab_gap_eV": 2.267, "highest_filled_state_shares": {"O": 0.95, "Si": 0.0, "Hf": 0.05, "V": 0.0, "Ta": 0.0}, "lowest_empty_state_shares": {"O": 0.27, "Si": 0.0, "Hf": 0.01, "V": 0.7, "Ta": 0.02}, "threshold_shift_V": -0.017, "largest_force_left_eV_per_angstrom": 0.093, "dopants": {"Ta": {"effective_coordination_number": 4.46, "oxygen_bond_angstrom": 1.913, "share_of_its_oxygens_on_Si": 0.17, "share_of_its_oxygens_on_Hf": 0.62}, "V": {"effective_coordination_number": 3.57, "oxygen_bond_angstrom": 1.713, "share_of_its_oxygens_on_Si": 0.0, "share_of_its_oxygens_on_Hf": 0.57}}, "Si_O_Si_bridges": 45, "oxygens_on_one_Si": 6, "O_O_bonds": 0}, "structure_from_the_learned_potentials": {"cell_angstrom": [10.5, 10.5, 30.0], "elements": "O O O O O O Si O Si Si Si O O O O O Si Si Si O O O O O O Si Si Si O O O Si O O O O Si O O O O Si O O O O Si Si O O Si Si O O Si O O O O O Si Si Si Si O O O Si O O O Si O O Hf O O Hf O Hf O O O Hf O Hf O O O O Hf O Hf Hf Hf Hf O O O O O O Hf O O O Hf O Hf O O O O Hf O O Hf Hf O O O Hf O O Hf O Hf O O O Hf Hf O O O Hf Hf O O O O Hf O O O O O O O V Ta Ta Ta O O O O O Ta O O O O O O O Ta Ta O V O O", "tags": "1011100110110100010100100110001000010111100100001000111100111110010101012111221222212211122121112112112221111211222212122112211221112212211122211111111111111111111111111111", "positions_angstrom": [[7.749, 2.63, 9.81], [5.072, 6.774, 6.524], [6.429, 5.22, 8.846], [8.014, 4.343, 11.756], [1.12, 8.296, 12.014], [7.881, 7.636, 6.187], [1.552, 8.604, 6.53], [7.97, 6.731, 10.512], [4.874, 5.268, 9.393], [4.148, 9.952, 6.362], [8.166, 0.082, 11.607], [5.187, 6.662, 10.247], [2.979, 3.093, 6.432], [3.096, 5.588, 14.736], [3.766, 5.393, 8.254], [9.77, 1.144, 8.619], [4.413, 2.364, 6.663], [6.031, 7.007, 14.093], [8.202, 1.289, 9.023], [4.411, 4.023, 10.24], [1.189, 4.68, 8.013], [5.832, 3.13, 6.355], [1.458, 0.454, 12.008], [2.469, 7.542, 7.394], [9.342, 5.638, 5.466], [1.035, 6.741, 11.607], [2.979, 1.004, 11.937], [9.357, 4.074, 5.913], [6.7, 7.83, 8.379], [0.802, 9.751, 7.393], [1.08, 6.557, 9.996], [0.252, 5.694, 8.874], [4.373, 0.968, 5.815], [9.897, 6.681, 7.874], [2.63, 5.498, 5.931], [7.502, 6.686, 13.453], [3.447, 0.871, 8.816], [8.363, 1.645, 12.06], [0.61, 9.75, 9.886], [5.946, 2.655, 11.828], [10.033, 6.121, 12.15], [7.42, 2.819, 6.635], [1.883, 1.278, 8.633], [1.384, 7.36, 18.722], [0.444, 3.66, 5.825], [4.423, 2.023, 8.251], [1.805, 4.212, 6.557], [0.62, 0.262, 8.632], [7.004, 9.932, 12.481], [3.784, 10.035, 7.955], [9.432, 7.019, 6.334], [6.34, 7.835, 6.801], [3.15, 2.608, 11.892], [9.722, 4.871, 9.829], [6.686, 6.713, 9.532], [2.294, 6.017, 12.293], [8.34, 2.939, 5.227], [7.462, 1.465, 7.568], [3.499, 0.731, 13.484], [3.627, 0.551, 10.461], [4.524, 3.428, 11.718], [8.891, 5.5, 11.063], [3.612, 5.858, 13.218], [3.541, 6.37, 6.979], [8.438, 3.956, 7.311], [7.841, 0.035, 9.998], [2.795, 9.296, 5.657], [7.504, 2.846, 11.397], [5.598, 9.187, 6.237], [9.545, 9.832, 11.986], [0.24, 7.899, 5.79], [0.566, 9.72, 11.488], [7.726, 3.101, 22.755], [9.939, 4.421, 17.227], [6.987, 10.089, 14.435], [3.63, 4.797, 21.194], [7.726, 10.102, 22.756], [3.888, 1.348, 23.252], [7.364, 1.72, 14.665], [1.222, 6.597, 24.347], [7.77, 1.35, 24.712], [10.254, 6.599, 22.953], [10.253, 3.098, 22.955], [7.511, 9.929, 20.614], [2.517, 4.847, 24.723], [1.223, 3.097, 24.348], [8.874, 8.334, 21.107], [1.118, 8.394, 21.024], [8.688, 9.759, 18.919], [7.77, 4.849, 24.71], [6.477, 3.096, 24.342], [3.674, 8.518, 21.007], [9.14, 4.848, 23.24], [2.099, 3.282, 20.71], [0.12, 6.38, 17.292], [4.772, 8.48, 19.21], [0.076, 1.347, 24.768], [6.06, 7.743, 17.632], [4.066, 6.539, 19.431], [5.33, 1.346, 24.773], [1.216, 5.016, 20.389], [9.902, 1.56, 16.871], [1.223, 10.096, 24.348], [0.076, 4.848, 24.769], [2.476, 6.601, 22.766], [8.923, 4.8, 21.116], [7.686, 3.226, 20.688], [1.908, 5.266, 17.168], [2.142, 10.328, 20.73], [10.252, 10.097, 22.957], [6.468, 8.022, 20.345], [1.121, 1.553, 20.785], [5.001, 10.097, 22.96], [6.476, 6.596, 24.341], [2.517, 1.35, 24.724], [5.329, 8.346, 24.773], [2.348, 6.66, 20.593], [9.14, 1.348, 23.24], [0.916, 10.094, 19.038], [2.475, 3.102, 22.765], [7.727, 6.601, 22.755], [4.95, 4.687, 19.602], [6.119, 8.418, 14.826], [2.518, 8.35, 24.722], [3.889, 8.347, 23.25], [6.367, 4.911, 21.056], [7.763, 6.413, 20.505], [5.33, 4.847, 24.773], [7.769, 8.349, 24.71], [6.012, 2.794, 19.605], [10.251, 8.446, 19.548], [4.598, 1.444, 19.158], [0.075, 8.346, 24.77], [5.001, 3.097, 22.96], [5.374, 0.424, 15.259], [6.477, 10.096, 24.342], [9.14, 8.347, 23.24], [8.804, 2.904, 18.971], [3.705, 1.285, 21.075], [3.481, 8.26, 17.443], [5.001, 6.596, 22.958], [3.888, 4.847, 23.252], [2.475, 10.103, 22.766], [5.845, 10.364, 19.6], [4.496, 4.586, 12.806], [7.348, 0.757, 17.107], [8.694, 9.658, 15.406], [5.05, 2.976, 15.156], [5.787, 5.873, 15.245], [8.999, 3.069, 17.35], [3.281, 4.54, 16.26], [2.002, 9.301, 17.578], [9.061, 5.998, 14.467], [0.069, 8.723, 17.157], [9.069, 4.27, 14.451], [9.28, 6.766, 18.931], [4.682, 7.066, 13.167], [7.352, 3.438, 16.724], [3.642, 1.242, 15.379], [2.384, 0.044, 16.17], [3.321, 10.201, 18.942], [0.184, 6.562, 15.269], [8.292, 1.291, 21.068], [6.91, 5.431, 18.782], [8.284, 6.346, 16.251], [4.589, 1.592, 17.169], [8.971, 10.418, 17.082], [6.521, 6.118, 17.03], [3.414, 3.21, 19.158], [6.343, 2.145, 15.896], [4.818, 4.892, 17.394], [2.598, 2.846, 15.73]]}, "structure_after_r2SCAN": {"cell_angstrom": [10.5, 10.5, 30.0], "elements": "O O O O O O Si O Si Si Si O O O O O Si Si Si O O O O O O Si Si Si O O O Si O O O O Si O O O O Si O O O O Si Si O O Si Si O O Si O O O O O Si Si Si Si O O O Si O O O Si O O Hf O O Hf O Hf O O O Hf O Hf O O O O Hf O Hf Hf Hf Hf O O O O O O Hf O O O Hf O Hf O O O O Hf O O Hf Hf O O O Hf O O Hf O Hf O O O Hf Hf O O O Hf Hf O O O O Hf O O O O O O O V Ta Ta Ta O O O O O Ta O O O O O O O Ta Ta O V O O", "tags": "1011100110110100010100100110001000010111100100001000111100111110010101012111221222212211122121112112112221111211222212122112211221112212211122211111111111111111111111111111", "positions_angstrom": [[7.756, 2.642, 9.79], [5.072, 6.774, 6.524], [6.431, 5.218, 8.818], [8.026, 4.345, 11.733], [1.137, 8.303, 11.999], [7.881, 7.636, 6.187], [1.552, 8.604, 6.53], [7.972, 6.726, 10.493], [4.881, 5.241, 9.385], [4.148, 9.952, 6.362], [8.176, 0.085, 11.625], [5.19, 6.631, 10.245], [2.979, 3.093, 6.432], [3.094, 5.42, 14.672], [3.766, 5.393, 8.254], [9.77, 1.144, 8.619], [4.413, 2.364, 6.663], [6.043, 6.928, 14.123], [8.202, 1.289, 9.023], [4.433, 3.968, 10.2], [1.189, 4.68, 8.013], [5.832, 3.13, 6.355], [1.444, 0.488, 11.948], [2.469, 7.542, 7.394], [9.342, 5.638, 5.466], [1.047, 6.751, 11.597], [2.989, 0.973, 11.926], [9.357, 4.074, 5.913], [6.7, 7.83, 8.379], [0.802, 9.751, 7.393], [1.084, 6.557, 9.986], [0.252, 5.694, 8.874], [4.373, 0.968, 5.815], [9.897, 6.681, 7.874], [2.63, 5.498, 5.931], [7.492, 6.574, 13.458], [3.447, 0.871, 8.816], [8.424, 1.654, 12.021], [0.623, 9.727, 9.863], [5.984, 2.632, 11.816], [10.044, 6.123, 12.129], [7.42, 2.819, 6.635], [1.883, 1.278, 8.633], [1.459, 7.164, 18.598], [0.444, 3.66, 5.825], [4.423, 2.023, 8.251], [1.805, 4.212, 6.557], [0.62, 0.262, 8.632], [7.068, 9.937, 12.564], [3.784, 10.035, 7.955], [9.432, 7.019, 6.334], [6.34, 7.835, 6.801], [3.215, 2.572, 11.943], [9.725, 4.867, 9.817], [6.682, 6.701, 9.524], [2.306, 6.021, 12.274], [8.34, 2.939, 5.227], [7.462, 1.465, 7.568], [3.462, 0.59, 13.448], [3.638, 0.55, 10.446], [4.568, 3.403, 11.694], [8.896, 5.502, 11.047], [3.627, 5.833, 13.195], [3.541, 6.37, 6.979], [8.438, 3.956, 7.311], [7.824, 0.05, 10.013], [2.795, 9.296, 5.657], [7.538, 2.842, 11.384], [5.598, 9.187, 6.237], [9.557, 9.821, 11.949], [0.24, 7.899, 5.79], [0.574, 9.724, 11.464], [7.732, 2.871, 22.684], [9.996, 4.139, 17.122], [7.125, 9.957, 14.547], [3.639, 4.563, 21.123], [7.732, 9.872, 22.684], [3.894, 1.117, 23.181], [7.356, 1.698, 14.493], [1.228, 6.366, 24.276], [7.776, 1.119, 24.641], [10.26, 6.368, 22.882], [10.259, 2.868, 22.884], [7.566, 9.71, 20.518], [2.523, 4.617, 24.652], [1.229, 2.866, 24.277], [8.91, 8.113, 21.021], [1.142, 8.142, 20.928], [8.72, 9.54, 18.798], [7.776, 4.619, 24.639], [6.483, 2.866, 24.271], [3.697, 8.297, 20.944], [9.146, 4.618, 23.169], [2.122, 3.056, 20.63], [0.195, 6.086, 17.241], [4.834, 8.258, 19.181], [0.082, 1.117, 24.697], [6.167, 7.547, 17.639], [4.113, 6.318, 19.394], [5.336, 1.116, 24.702], [1.248, 4.794, 20.263], [9.921, 1.279, 16.792], [1.229, 9.866, 24.277], [0.082, 4.618, 24.698], [2.482, 6.37, 22.695], [8.944, 4.571, 21.042], [7.716, 2.996, 20.619], [2.007, 5.009, 17.101], [2.157, 10.096, 20.663], [10.258, 9.866, 22.886], [6.508, 7.804, 20.311], [1.154, 1.323, 20.703], [5.007, 9.867, 22.889], [6.482, 6.366, 24.27], [2.523, 1.12, 24.653], [5.335, 8.116, 24.702], [2.384, 6.424, 20.529], [9.146, 1.117, 23.169], [0.962, 9.848, 18.958], [2.481, 2.871, 22.694], [7.733, 6.371, 22.684], [4.981, 4.452, 19.546], [6.204, 8.312, 14.897], [2.524, 8.119, 24.651], [3.895, 8.116, 23.179], [6.388, 4.683, 20.995], [7.798, 6.184, 20.448], [5.336, 4.617, 24.702], [7.775, 8.118, 24.638], [6.046, 2.554, 19.533], [10.266, 8.215, 19.454], [4.619, 1.216, 19.101], [0.081, 8.116, 24.699], [5.007, 2.867, 22.889], [5.385, 0.378, 15.09], [6.483, 9.866, 24.271], [9.146, 8.117, 23.168], [8.902, 2.632, 18.942], [3.729, 1.046, 20.994], [3.597, 8.034, 17.383], [5.007, 6.366, 22.887], [3.894, 4.616, 23.18], [2.481, 9.873, 22.695], [5.897, 10.151, 19.519], [4.56, 4.626, 12.705], [7.401, 0.22, 16.682], [8.973, 9.397, 15.164], [5.08, 2.982, 15.146], [5.756, 5.767, 15.236], [9.059, 2.782, 17.315], [3.386, 4.33, 16.151], [2.075, 9.006, 17.543], [9.1, 5.878, 14.412], [0.07, 8.479, 17.104], [9.11, 4.159, 14.328], [9.351, 6.512, 18.862], [4.668, 7.067, 13.237], [7.403, 3.066, 16.76], [3.579, 1.005, 15.366], [2.369, -0.255, 16.084], [3.352, 9.954, 18.871], [0.234, 6.359, 15.258], [8.323, 1.061, 21.0], [6.972, 5.189, 18.735], [8.31, 6.122, 16.203], [4.553, 1.35, 17.091], [9.133, 10.065, 16.908], [6.56, 5.922, 17.009], [3.454, 2.975, 19.094], [6.315, 1.989, 15.722], [4.877, 4.691, 17.36], [2.621, 2.643, 15.642]]}, "run_times": ["melt and quench of 2 cells with the learned potential PET-MAD, 64 runs (172 atoms): 2,149 to 5,078 s each on 4 vCPUs (AMD EPYC, Intel Xeon).", "r²SCAN relaxation, 128 runs (172 atoms): 144 to 738 s each on 16 vCPUs (AMD EPYC, Intel Xeon).", "HSE06 single point, 4 runs (172 atoms): 580 to 1,245 s each on 16 vCPUs (AMD EPYC, Intel Xeon)."]}